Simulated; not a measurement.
{"formula": "BaAg2Au9", "space_group": "R-3m", "property": "relaxed structure and formation energy", "method": {"name": "r²SCAN", "program": "dft", "known_error": "On alloys and other crystals with few anions or none in our tests, it missed measured formation enthalpies by 0.05 eV per atom and volumes by 1.5% on average. Its competing phases and elements may have used any of our builds. Put on one zero, their energies agreed within 0.13 meV per atom in nine of ten, but about one magnetic run in fifty ended in another state."}, "notes": ["A learned potential took the relaxation's first steps, and DFT finished it. No distortion of lower symmetry was looked for, except any that an order of spins or orbitals brings, so the crystal may be unstable against one.", "The values with spin–orbit coupling rest on a further run, with no atom moved. All the others leave it out.", "The hull is built from a list of measured and predicted phases of these elements, in the same method. Most of those were relaxed by a learned potential and then loosely by DFT, which in a few left the potential's cell as it was.", "In our tests the cohesive energies of 22 transition metals missed by 0.4 eV per atom on average, and a compound carries its elements' errors in proportion.", "The states at the Fermi level are averaged over about 0.1 eV.", "A label such as Au1 counts that element's sites, in the structure's order.", "The formation energy is relative to bcc Ba, fcc Ag and fcc Au.", "Our list of phases has no other structure of this formula, so none was compared."], "structure": {"cell": {"a": 5.634, "c": 26.865}, "sites": [["Ba", "3a", 0, 0, 0], ["Ag", "6c", 0, 0, 0.1521], ["Au", "3b", 0, 0, 0.5], ["Au", "6c", 0, 0, 0.3337], ["Au", "18h", 0.1637, 0.8363, 0.2466]], "relaxed_in": "r²SCAN", "before_relaxation": {"source": "a calculated one from the Alexandria database", "space_group": "R-3m", "cell": {"a": 5.645, "c": 27.576}, "sites": [["Ba", "3a", 0, 0, 0], ["Ag", "6c", 0, 0, 0.1524], ["Au", "3b", 0, 0, 0.5], ["Au", "6c", 0, 0, 0.3335], ["Au", "18h", 0.1643, 0.8357, 0.2468]]}}, "values": {"formation_energy_eV_per_atom": -0.23, "energy_above_hull_meV_per_atom": 46, "cohesive_energy_eV_per_atom": 3.44, "band_gap_eV": 0.0, "states_at_fermi_level_per_eV_per_atom": 0.27, "unenhanced_sommerfeld_coefficient_mJ_per_K2_per_mol_of_atoms": 0.64, "density_g_per_cm3": 14.34, "volume_Å3_per_atom": 20.52, "magnetic_order": "none", "formation_energy_with_spin_orbit_eV_per_atom": -0.232, "band_gap_with_spin_orbit_eV": 0.0, "states_at_fermi_level_with_spin_orbit_per_eV_per_atom": 0.28, "dimensions_of_bonding": 3, "is_polar": false, "nearest_neighbours_Å": {"Au–Au": 2.71, "Ag–Au": 3.0, "Ba–Au": 3.25}, "neighbours": {"Ba": "18 Au (6 at 3.25 and 12 at 3.66 Å) and 2 Ag at 4.09 Å", "Ag": "12 Au (3 at 3.00, 3 at 3.28 and 6 at 3.32 Å), 3 Ag at 3.35 Å and 1 Ba at 4.09 Å", "Au1": "6 Au at 2.71 Å and 6 Ag at 3.28 Å [icosahedron]", "Au2": "9 Au (3 at 2.83, 3 at 2.85 and 3 at 3.25 Å) and 3 Ba at 3.25 Å", "Au3": "7 Au at 2.71 to 2.87 Å, 3 Ag (1 at 3.00 and 2 at 3.32 Å) and 2 Ba at 3.66 Å [icosahedron]"}, "lowest_mixture_of_other_formulas": [{"formula": "BaAu5", "space_group": "P6/mmm", "share_of_atoms": 0.5, "formation_energy_eV_per_atom": -0.486, "structure_is_from": "the Materials Project"}, {"formula": "Ag2Au3", "space_group": "P4/m", "share_of_atoms": 0.278, "formation_energy_eV_per_atom": -0.071, "structure_is_from": "OQMD"}, {"formula": "AgAu3", "space_group": "Pm-3m", "share_of_atoms": 0.222, "formation_energy_eV_per_atom": -0.06, "structure_is_from": "the Materials Project"}], "energy_above_that_mixture_meV_per_atom": 46}, "notes_on_the_results": {"notes": ["No lower state came from starting with parallel spins."]}, "run_times": {"relaxation_and_ground_state": ["The learned potential PET-MAD, first guess at the structure, which DFT may not use (12 atoms): 14 s on 4 vCPUs (AMD EPYC).", "r²SCAN single point, 5 runs (12 atoms): from 18 s (196 k-points, light settings) to 54 s (196 k-points, spin-polarised, light settings) on 4 vCPUs (Intel Xeon), summing to 3.1 min.", "r²SCAN relaxation, 2 runs (12 atoms, 5 steps): 13 s (196 k-points) and 19 s (392 k-points) on 16 vCPUs (Intel Xeon).", "r²SCAN single point with band energies (12 atoms, 196 k-points, bands at 98 k-points): 14 s on 16 vCPUs (Intel Xeon).", "r²SCAN single point with density of states (12 atoms, 108 k-points, 864-point k-mesh for the density of states): 12 s on 16 vCPUs (AMD EPYC).", "r²SCAN+SOC single point with density of states (12 atoms, 108 k-points, 864-point k-mesh for the density of states): 90 s on 16 vCPUs (Intel Xeon).", "Together these used 53 vCPU-minutes."]}}